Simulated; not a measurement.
{"formula": "MgAg5Au6", "space_group": "Cmmm", "property": "Mössbauer parameters", "of": {"nucleus": "197Au"}, "method": {"name": "r²SCAN", "program": "dft", "known_error": "Those of linear gold(I) were 11 to 38% too small, and those of square-planar gold(III) up to 1.9 mm/s off, most of all where the measured one is near zero."}, "notes": ["Spin–orbit coupling is left out, which can move the gradients at and beside Au. In our tests it moved some heavy elements' by next to nothing, and Bi's in Bi₂Se₃ by over half."], "values": {"sites": {"Au1": {"isomer_shift_mm_per_s": null, "quadrupole_splitting_mm_per_s": 0.96, "Vzz_1e21_V_per_m2": 8.21, "asymmetry": 0.78, "Vzz_axis": "along c"}, "Au2": {"isomer_shift_mm_per_s": null, "quadrupole_splitting_mm_per_s": 0.69, "Vzz_1e21_V_per_m2": 6.45, "asymmetry": 0.3, "Vzz_axis": "at 26° to its shortest bond (to Mg)"}}}, "structure": {"cell": {"a": 4.102, "b": 12.383, "c": 8.189}, "sites": [["Mg", "2a", 0, 0, 0], ["Ag", "2d", 0, 0, 0.5], ["Ag", "4i", 0, 0.3322, 0], ["Ag", "4j", 0, 0.3341, 0.5], ["Au", "4l", 0, 0.5, 0.2426], ["Au", "8n", 0, 0.1653, 0.249]], "relaxed_in": "r²SCAN", "starting_structure": "a calculated one from the Alexandria database"}, "ground_state": {"method": "r²SCAN", "program": "dft", "energy_above_hull_meV_per_atom": 10, "magnetic_order": "none"}, "notes_on_the_results": {"notes": ["The parameters are for atoms at rest. Velocities are for the γ ray of 77.3 keV. The splitting has the sign of eQVzz, for the ground level's tabulated quadrupole moment Q of +547 mb (Stone, IAEA, INDC(NDS)-0833, 2021). A site's number counts its element's sites in the structure's order.", "At Au1 the isomer shift comes out as +1.43 mm/s.", "At Au2 the isomer shift comes out as +1.05 mm/s.", "By Löwdin's projections in the DFT code, Au1's d orbitals hold 9.80 electrons, and dxy + dx²−y² − (dxz + dyz)/2 − dz² is −0.01, with z along the axis of Vzz; Au2's d orbitals hold 9.79 electrons, and dxy + dx²−y² − (dxz + dyz)/2 − dz² is −0.01, with z along the axis of Vzz. These counts move charge from anions to cations, so they compare only between sites with like neighbours, and to about 0.03 electron. A positive imbalance makes Vzz more positive, but uneven p orbitals, which aren't counted, often outweigh it.", "The isomer shift is against a source in Pt, from the density at the nucleus by a straight line that is fitted to the measured shifts of 12 sites. It misses those by nearly a fifth of their range, so the shift isn't given as a value."]}, "run_times": {"this_property": ["r²SCAN single point with electric field gradients (12 atoms, 960 k-points): 2.2 min on 4 vCPUs (Intel Xeon).", "r²SCAN single point with electric field gradients on a coarser k-mesh as a check (12 atoms, 432 k-points): 66 s on 4 vCPUs (Intel Xeon).", "r²SCAN single point (12 atoms, 432 k-points): 19 s on 16 vCPUs (AMD EPYC).", "Together these used 18 vCPU-minutes."]}}